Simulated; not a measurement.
{"formula": "NaBa3N", "space_group": "P6_3/mmc", "property": "relaxed structure and formation energy", "method": {"name": "r²SCAN+rVV10", "program": "dft", "known_error": "On compounds with a large volume per atom in our tests, it missed measured formation enthalpies by 0.06 eV per atom and volumes by 1.7% on average. Its competing phases and elements may have used any of our builds. Put on one zero, their energies agreed within 0.13 meV per atom in nine of ten, but about one magnetic run in fifty ended in another state."}, "notes": ["A learned potential took the relaxation's first steps, and DFT finished it. No distortion of lower symmetry was looked for, except any that an order of spins or orbitals brings, so the crystal may be unstable against one.", "The states at the Fermi level are averaged over about 0.1 eV.", "The formation energy is relative to bcc Na, bcc Ba and N₂ molecules.", "Our list of phases has no other structure of this formula, so none was compared."], "structure": {"cell": {"a": 8.444, "c": 6.918}, "sites": [["Na", "2c", "1/3", "2/3", 0.25], ["Ba", "6h", 0.8568, 0.7136, 0.25], ["N", "2a", 0, 0, 0]], "relaxed_in": "r²SCAN+rVV10", "before_relaxation": {"source": "a calculated one from the Materials Project", "space_group": "P6_3/mmc", "cell": {"a": 8.543, "c": 6.986}, "sites": [["Na", "2c", "1/3", "2/3", 0.25], ["Ba", "6h", 0.8567, 0.7134, 0.25], ["N", "2a", 0, 0, 0]]}}, "values": {"formation_energy_eV_per_atom": -0.418, "energy_above_hull_meV_per_atom": 0, "cohesive_energy_eV_per_atom": 2.94, "band_gap_eV": 0.0, "states_at_fermi_level_per_eV_per_atom": 0.47, "unenhanced_sommerfeld_coefficient_mJ_per_K2_per_mol_of_atoms": 1.12, "density_g_per_cm3": 3.49, "volume_Å3_per_atom": 42.71, "magnetic_order": "antiferromagnetic", "kind_of_order_is_decided_in_this_method": false, "net_moment_μB_per_formula_unit": 0.0, "dimensions_of_bonding": 3, "is_polar": false, "nearest_neighbours_Å": {"Ba–N": 2.72, "Na–Ba": 4.24}, "neighbours": {"Na": "12 Ba (6 at 4.24 and 6 at 4.44 Å) [anticuboctahedron]", "Ba": "2 N at 2.72 Å (79° apart), 6 Ba (2 at 3.63 and 4 at 4.04 Å) and 4 Na (2 at 4.24 and 2 at 4.44 Å)", "N": "6 Ba at 2.72 Å [NBa₆ octahedron, angles 84 to 96°]"}, "lowest_mixture_of_other_formulas": [{"formula": "Ba2N", "space_group": "R-3m", "share_of_atoms": 0.6, "formation_energy_eV_per_atom": -0.637, "structure_is_from": "the Materials Project"}, {"formula": "NaBa", "space_group": "Fd-3m", "share_of_atoms": 0.4, "formation_energy_eV_per_atom": null, "structure_is_from": "the Materials Project"}], "energy_above_that_mixture_meV_per_atom": -27}, "measured": ["Measured: band gap 0 eV (metallic, no gap)."], "notes_on_the_results": {"notes": ["The hull is built from a list of measured and predicted phases of these elements, in the same method. Most of those were relaxed by a learned potential and then loosely by DFT, which in a few left the potential's cell as it was. Unlike the crystal, the competing phases and elements weren't searched for opposed orders of spins that no one atom holds, which could lower some of them.", "The relaxed crystal is itself among the listed phases, one from the Materials Project, and the Materials Project or the COD lists a sample in its space group.", "The magnetic order is undecided, since the lowest states are too close to rank with confidence. Each spin is spread over several atoms or lies between them. The spin density's absolute value adds up to 1.07 μB per formula unit, and the moments within atomic spheres, without their signs, to 0.03. The state that counts as parallel spins has a net moment of 0.46 μB per formula unit, though part of that state's own spin density is opposed, so that its absolute value adds up to 0.76. DFT often gives a metal weak moments that the real one lacks, so this one's may not be real.", "In its magnetic order, a distortion strains the crystal by up to 1.4% and shifts atoms by up to 0.06 Å, which is averaged out in the structure that is given. Before that averaging, 5/6 of Ba has 2 N at 2.72 Å and 1/6 has 2 N at 2.69 and 2.71 Å."]}, "run_times": {"relaxation_and_ground_state": ["r²SCAN+rVV10 single point, 11 runs: from 9 s (10 atoms, 5×5×5 k-mesh, light settings) to 12 min (20 atoms, 144 k-points, spin-polarised) on 4 vCPUs, summing to 28 min.", "r²SCAN+rVV10 single point, 4 runs (20 atoms, spin-polarised): from 24 s (32 k-points, light settings) to 31 min (384 k-points) on 16 vCPUs (Intel Xeon), summing to 51 min.", "r²SCAN+rVV10 relaxation, 4 runs: from 9 s (10 atoms, 252 k-points, 3 steps) to 16 min (20 atoms, 144 k-points, spin-polarised, 5 steps) on 16 vCPUs, summing to 17 min.", "r²SCAN+rVV10 single point with band energies, 2 runs (20 atoms, 144 k-points, bands at 78 k-points, spin-polarised): 5.1 to 12 min each on 16 vCPUs (Intel Xeon).", "Together these used 25 vCPU-hours."]}}